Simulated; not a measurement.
{"step": "Rh(cod)(Cp)* → Rh(cyclo[CH2CH2CHCHCH2CHCHCH])(Cp)* + H*", "covered_by": "NH*, 9 in the cell, or 5.7 a nm²", "abbreviations": {"cod": "1,5-cyclooctadiene, C8H12", "Cp": "cyclopentadienyl, C5H5"}, "face": "Rh(111)", "about": "Part of a network of reactions for the thermal atomic layer deposition of Rh on itself. The slab was cut from the crystal at rev-vdW-DF2's lattice (a = 3.811 Å), and is 6.6 Å thick, with its lowest 50% of atoms held. In rev-vdW-DF2's tests of this slab with Cl, CO and an adatom, a finer k-mesh than the energies' moved an energy of adsorption by up to 0.01 eV (0.6%), a wider cell (where the site was the same) by 0.04 eV (2.1%), and more held layers by 0.06 eV (3.0%), where the percentages are of those energies' mean size. The clean slab has no moment in rev-vdW-DF2, but r²SCAN+rVV10 has a magnetic state that is 3 meV an atom lower, which isn't used.", "method": "Plane-wave PAW DFT in our DFT code. rev-vdW-DF2 made the structures and vibrations, from starts that learned potentials proposed, and r²SCAN+rVV10, optB88-vdW and RPBE are single points on those structures. optB88-vdW is close kin to rev-vdW-DF2, so their agreement shows little. RPBE has no dispersion, so it binds large fragments too weakly, to the slab and to each other. A star marks what is adsorbed. Energies are electronic, with no zero-point energy unless they say so. PET-MAD ran with D3 dispersion. The slab is Rh100, with its lowest 50 atoms held, in a cell of 1.57 nm² by 27.5 Å, with a dipole correction. Its k-mesh is 2×2 shifted for structures and 3×3 for energies, which are extrapolated from a Gaussian smearing of 0.2 eV. Each energy had a search for lower electronic states. rev-vdW-DF2's also tested for a magnet, and the other methods have spin only where it found one. In a bond or a structure the slab's atoms are marked (s) and the layer's (l), and z is from the slab's highest atom under the layer alone. Atoms count as bonded within 1.22 times the sum of their covalent radii plus 0.1 Å, and hollows of different stacking aren't told apart. Wavenumbers are with the slab held still, so by the reduced mass the stretch of a bond to one of its atoms is too low, by up to about half where that atom is much the lighter. The layer is held still too, so the stretch of a heavy atom's bond to one of its light atoms can be several times too low. The layer's copies are spectators, and whatever the equation names is added to them. Every structure has that same count, which stay whole on the slab but are arranged anew, and its energy is taken against the layer alone, as its own search arranged it, which needn't be the lowest way. What is added can squeeze the spectators into the rest of a small cell, which can cost more than on a wide face at this coverage. Only a metal atom that is added, bare or in a complex, may bond to spectators, and not if one of its ligands is their like. Any other bond to one counts as another species, and so as another step. Whether such a layer would form, or last at a process's temperature, isn't tested here. Each reactant and product is at its lowest found, in a cell of its own with the whole layer. But Rh(cod)(Cp)* was sought by landing the free molecule, so a lower form may lie behind a barrier. A path may pass through such a form, and the values still count from the given one.", "the_layer_alone_in_rev-vdW-DF2": {"copies_by_their_bonds": {"N to 3 Rh": 9}}, "search": "The learned potential PET-MAD began 18 scans and 40 guesses with the bonds half made, tried tops in 112 further arrangements of the spectators, and refined the lowest. DFT tried 3 of its lowest paths, and a lower one may exist. Moves between sites, of the spectators too, are taken to be faster than the step.", "known_errors": ["Against 15 barriers of small molecules on Ru, Rh, Ir and NiAl, derived from measurements (three are those of functionals that match molecular beams, one of them RPBE), the mean absolute error was 0.41 eV (46% of the mean size) in rev-vdW-DF2, 0.50 (55%) in r²SCAN+rVV10, 0.35 (39%) in optB88-vdW and 0.16 (18%) in RPBE. On average rev-vdW-DF2 put the 7 from the gas 0.56 eV (77%) too low, the 5 splittings on the surface 0.29 eV (31%) too low and the 3 recombinations 0.28 eV (22%) too high. In rev-vdW-DF2, 29 differences between them of over 0.2 eV (0.87 on average) were 58% off, and 86% had the right sign. So rev-vdW-DF2 missed our pass mark (0.2 eV and 25%, with differences under 50% off and 85% right in sign). RPBE met it. Trends between faces are barely tested. No measured case had a halogen, a precursor or a large ligand, or was on Mo or a silicide.", "In all 26 whole reactions that were checked against tabulated enthalpies (of metal halides, carbonyls and RuO₄), all four methods put the way from the gaseous precursor to the film too far uphill, by a mean 1.6 to 1.9 eV a molecule (47% to 57% of the mean size). Their spread doesn't show this error, and how it's shared among the steps is unknown.", "That check is of clean faces. Among spectators only two values were checked, water's binding among O on Ru and CO's barrier to burning among O on Rh (with 0.44 of a layer, against the measured 0.5), and the mean absolute error was 0.18 eV (20% of the mean size) in rev-vdW-DF2, 0.33 (37%) in r²SCAN+rVV10, 0.18 (21%) in optB88-vdW and 0.27 (30%) in RPBE. These are too few for a pass.", "A lower arrangement may exist. A fragment that is no step's reactant has seldom had such a start.", "Of 161 random states and tops on covered faces, a search twice as long from another seed found one lower by over 0.1 eV for 29 (18%), by 1.12 eV at most, and only a higher one for 25. It found one for 1 of the 2 that had none.", "In 14 random cases with no spin in the narrower cells, VASP's r²SCAN+rVV10 gave the saddles' heights over their two ends within 0.008 eV of this program's on average (1.0% of their mean size), and 0.04 eV at worst."], "outcome": "The top is a saddle that was converged on DFT's forces, with a negative curvature along its mode. DFT relaxations from its two sides gave the structures before and after it. Those could stop at 0.05 eV/Å, so either may be a shelf and no true minimum.", "top_above_the_reactants_eV": {"covered": {"rev-vdW-DF2": 1.35, "r²SCAN+rVV10": 1.23, "optB88-vdW": 1.48, "RPBE": 1.91, "range": "0.68 eV, 46% of their mean size (0.25 eV without RPBE)"}, "clean": {"rev-vdW-DF2": 0.83, "r²SCAN+rVV10": 0.88, "optB88-vdW": 0.77, "RPBE": 0.9}}, "top_above_the_free_molecule_eV": {"covered": {"rev-vdW-DF2": 0.31, "r²SCAN+rVV10": -0.05, "optB88-vdW": 0.24, "RPBE": 2.19, "range": "2.24 eV, 321% of their mean size (0.36 eV without RPBE)", "signs": "differ"}, "clean": {"rev-vdW-DF2": -0.71, "r²SCAN+rVV10": -1.05, "optB88-vdW": -0.73, "RPBE": 1.08}}, "rise_of_the_top_from_the_clean_face_eV": {"rev-vdW-DF2": 1.02, "r²SCAN+rVV10": 1.0, "optB88-vdW": 0.97, "RPBE": 1.1, "range": "0.13 eV, 13% of their mean size (0.05 eV without RPBE)", "signs": "agree"}, "rates": {"about": "By transition-state theory, at kT/h over the highest in free energy of the top and the two sides, with no tunnelling, diffusion or count of equivalent paths. Where two fragments meet, a constant is per site, and is to be multiplied by both coverages. The adsorbate's atoms vibrate harmonically on a rigid slab, with imaginary modes and those under 50 cm⁻¹ raised to that, which understates the entropy of what is loosely bound. They leave out the layer's own vibrations and the entropy of its arrangements. The products apart have no energy here, so no rise to them is counted.", "°C": [200, 300, 400], "forward": {"rev-vdW-DF2_zero_point_change_to_the_top_eV": -0.22, "rev-vdW-DF2_prefactor_over_the_top_at_300_°C_per_s": "5.1e+12", "log10_rate_constant_per_s": {"rev-vdW-DF2": [0.5, 2.7, 4.3], "r²SCAN+rVV10": [1.9, 3.8, 5.2], "optB88-vdW": [-0.8, 1.6, 3.4], "RPBE": [-5.4, -2.2, 0.1], "range": [7.3, 6.0, 5.1], "range_without_RPBE": [2.7, 2.2, 1.8]}}, "from_the_gas": {"about": "Of an ideal gas that is trapped at every collision, and then either leaves or takes this step, on 15 sites a nm². It assumes a free way to where the path begins, which may be a ready hole in the layer, so the real chance may be orders of magnitude lower.", "collisions_per_site_and_s_at_10_Pa": [4900.0, 4400.0, 4100.0], "log10_chance_per_collision_if_the_way_in_is_free": {"rev-vdW-DF2": [-6.9, -6.5, -6.1], "r²SCAN+rVV10": [-3.1, -3.3, -3.4], "optB88-vdW": [-6.2, -5.9, -5.6], "RPBE": [-26.9, -23.0, -20.2], "range": [23.8, 19.7, 16.8], "range_without_RPBE": [3.8, 3.2, 2.7]}}}, "in_rev-vdW-DF2": {"apart": {"Rh(cod)(Cp)*": "it lies clear of the slab"}, "along_the_path": {"before": {"eV_against_the_top_on_the_structures_mesh": -0.65, "parting_C6–H8_Å": 1.11, "bonded": "no bond to the slab"}, "top": {"eV_against_the_top_on_the_structures_mesh": 0.0, "parting_C6–H8_Å": 1.55, "bonded": "C to 1 Rh; H to 1 Rh"}, "after": {"eV_against_the_top_on_the_structures_mesh": -0.37, "parting_C6–H8_Å": 2.32, "bonded": "C to 1 Rh; H to 3 Rh"}}, "at_the_top": {"bonds_to_the_slab_Å": {"C6–Rh(s)": [2.3], "H8–Rh(s)": [1.68]}, "own_bonds_Å": {"Rh1–C2": 2.12, "Rh1–C4": 2.12, "C2–C4": 1.43, "C4–C6": 1.49, "C6–C9": 1.54, "Rh1–C12": 2.16, "C9–C12": 1.52, "Rh1–C14": 2.12, "C12–C14": 1.42, "C14–C16": 1.52, "C2–C19": 1.52, "C16–C19": 1.54, "Rh1–C22": 2.3, "Rh1–C24": 2.21, "C22–C24": 1.44, "Rh1–C26": 2.26, "C24–C26": 1.43, "Rh1–C28": 2.26, "C26–C28": 1.43, "Rh1–C30": 2.31, "C22–C30": 1.41, "C28–C30": 1.44}, "bader_charge_e": -0.05, "bader_charges_e": {"Rh1": 0.49, "C2": -0.08, "C4": -0.13, "C6": -0.08, "C9": 0.06, "C12": -0.1, "C14": -0.08, "C16": 0.06, "C19": 0.04, "C22": -0.09, "C24": -0.12, "C26": -0.09, "C28": -0.1, "C30": -0.09}, "work_function_eV": {"the_layer_alone": 3.68, "with_it": 3.39}, "wavenumbers_cm-1": "883i 25 30 46 53 61 79 108 126 148 192 242 255 294 310 321 326 346 381 400 417 480 494 566 576 582 613 674 691 753 769 772 797 806 810 814 824 857 860 869 887 891 902 934 957 978 980 999 1002 1020 1037 1039 1061 1083 1099 1115 1155 1169 1186 1216 1242 1242 1273 1285 1304 1327 1332 1338 1339 1390 1403 1420 1422 1428 1436 1462 1653 2675 2871 2921 2941 2944 2962 2972 2996 3007 3009 3030 3090 3105 3127 3141 3152", "to_the_nearest_spectators_Å": ["H7–N(l) 2.40", "H11–H(l) 2.55", "H21–H(l) 2.57"], "structure_Å": "Rh1 0.00 0.00 4.35; C2 -0.32 1.56 2.94; H3 -1.38 1.56 2.64; C4 0.47 0.52 2.35; H5 -0.09 -0.27 1.78; C6 1.94 0.45 2.19; H7 2.25 -0.60 2.14; H8 2.53 1.48 1.18; C9 2.70 1.12 3.35; H10 2.75 2.21 3.25; H11 3.74 0.76 3.34; C12 2.01 0.72 4.65; H13 2.55 -0.01 5.26; C14 1.07 1.56 5.32; H15 0.99 1.42 6.41; C16 0.65 2.93 4.83; H17 -0.22 3.25 5.44; H18 1.45 3.67 5.02; C19 0.24 2.92 3.35; H20 -0.53 3.68 3.16; H21 1.08 3.19 2.69; C22 -0.71 -2.16 4.02; H23 -0.38 -2.75 3.17; C24 -1.81 -1.23 4.01; H25 -2.46 -1.06 3.15; C26 -1.93 -0.66 5.31; H27 -2.70 0.04 5.64; C28 -0.84 -1.15 6.09; H29 -0.64 -0.90 7.13; C30 -0.11 -2.10 5.30; H31 0.76 -2.66 5.63; Rh(s) 2.31 0.39 -0.08; N(l) 2.25 -2.78 1.14; H(l) 5.05 -1.10 2.20; H(l) 1.16 5.70 2.19"}}, "notes": ["Rh(cod)(Cp)* is bound differently on the clean face (C to 1 Rh (×5)), so the two faces' values are of unlike states.", "In RPBE the reactant lies above the free molecule at this structure, so barriers and rates from that state mean little there."], "run_times": ["a search for a fragment's layers with the learned potential PET-MAD (162 atoms): 2,649 s on 16 vCPUs (AMD EPYC).", "anneals by molecular dynamics, and relaxations with a learned potential, and not DFT (118 atoms): 111 s on one shared H100.", "relaxations with a learned potential, and not DFT (118 atoms): 1 s on one shared H100.", "rev-vdW-DF2 relaxation of a slab in our DFT code, 4 runs (118 atoms): 83 to 121 s each on 16 vCPUs (AMD EPYC).", "rev-vdW-DF2 single point on a slab in our DFT code, with a search for lower electronic states, 4 runs (118 to 149 atoms): 78 to 2,763 s each on 16 vCPUs (AMD EPYC, Intel Xeon).", "a search for a fragment's poses with the learned potential PET-MAD (131 atoms): 1,422 s on 16 vCPUs (AMD EPYC).", "a search for a step's saddles with the learned potential PET-MAD, 2 runs (131 to 149 atoms): 3,098 to 4,383 s each on 16 vCPUs (AMD EPYC).", "a search for a fragment's poses among spectators with the learned potential PET-MAD (149 atoms): 776 s on 16 vCPUs (AMD EPYC).", "rev-vdW-DF2 search for a saddle and its ends in our DFT code, with the learned potential PET-MAD choosing the steps (149 atoms): 2,454 s on 16 vCPUs (AMD EPYC).", "r²SCAN+rVV10 single point on a slab in our DFT code, with a search for lower electronic states, 2 runs (118 to 149 atoms): 411 to 901 s each on 16 vCPUs (AMD EPYC, Intel Xeon).", "optB88-vdW single point on a slab in our DFT code, with a search for lower electronic states, 2 runs (118 to 149 atoms): 148 to 296 s each on 16 vCPUs (AMD EPYC, Intel Xeon).", "RPBE single point on a slab in our DFT code, with a search for lower electronic states, 2 runs (118 to 149 atoms): 116 to 145 s each on 16 vCPUs (AMD EPYC, Intel Xeon).", "rev-vdW-DF2 force constants of an adsorbate by finite differences in our DFT code, 6 runs (149 atoms): 1,244 to 5,560 s each on 16 vCPUs (AMD EPYC, Intel Xeon)."]}